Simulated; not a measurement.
{"formula": "Ba2Au3Zn6", "space_group": "P-62m", "property": "relaxed structure and formation energy", "method": {"name": "r²SCAN", "program": "dft", "known_error": "On alloys and other crystals with few anions or none in our tests, it missed measured formation enthalpies by 0.05 eV per atom and volumes by 1.5% on average. Its competing phases and elements may have used any of our builds. Put on one zero, their energies agreed within 0.13 meV per atom in nine of ten, but about one magnetic run in fifty ended in another state."}, "notes": ["A learned potential took the relaxation's first steps, and DFT finished it. No distortion of lower symmetry was looked for, except any that an order of spins or orbitals brings, so the crystal may be unstable against one.", "The values with spin–orbit coupling rest on a further run, with no atom moved. All the others leave it out.", "The hull is built from a list of measured and predicted phases of these elements, in the same method. Most of those were relaxed by a learned potential and then loosely by DFT, which in a few left the potential's cell as it was.", "In our tests the cohesive energies of 22 transition metals missed by 0.4 eV per atom on average, and a compound carries its elements' errors in proportion.", "The states at the Fermi level are averaged over about 0.1 eV.", "A label such as Zn1 counts that element's sites, in the structure's order.", "The formation energy is relative to bcc Ba, fcc Au and hcp Zn.", "Our list of phases has no other structure of this formula, so none was compared."], "values": {"formation_energy_eV_per_atom": -0.379, "energy_above_hull_meV_per_atom": 85, "cohesive_energy_eV_per_atom": 2.49, "band_gap_eV": 0.0, "states_at_fermi_level_per_eV_per_atom": 0.47, "unenhanced_sommerfeld_coefficient_mJ_per_K2_per_mol_of_atoms": 1.11, "density_g_per_cm3": 8.57, "volume_Å3_per_atom": 22.15, "magnetic_order": "none", "formation_energy_with_spin_orbit_eV_per_atom": -0.387, "band_gap_with_spin_orbit_eV": 0.0, "states_at_fermi_level_with_spin_orbit_per_eV_per_atom": 0.46, "dimensions_of_bonding": 3, "is_polar": false, "nearest_neighbours_Å": {"Zn–Zn": 2.53, "Au–Zn": 2.66, "Ba–Au": 3.34}, "neighbours": {"Ba": "6 Au at 3.34 Å and 9 Zn (3 at 3.46 and 6 at 3.64 Å)", "Au": "5 Zn (2 at 2.66, 2 at 2.71 and 1 at 2.79 Å) and 4 Ba at 3.34 Å", "Zn1": "6 Zn (2 at 2.53 and 4 at 2.94 Å), 2 Au at 2.66 Å and 2 Ba at 3.46 Å", "Zn2": "3 Au (2 at 2.71 and 1 at 2.79 Å), 4 Zn at 2.94 Å and 4 Ba at 3.64 Å"}, "lowest_mixture_of_other_formulas": [{"formula": "BaAu2Zn3", "space_group": "Cmcm", "share_of_atoms": 0.409, "formation_energy_eV_per_atom": -0.493, "structure_is_from": "our own calculations"}, {"formula": "BaZn13", "space_group": "Fm-3c", "share_of_atoms": 0.318, "formation_energy_eV_per_atom": -0.216, "structure_is_from": "the Materials Project"}, {"formula": "Ba2Au3Zn", "space_group": "Fmmm", "share_of_atoms": 0.273, "formation_energy_eV_per_atom": -0.712, "structure_is_from": "OQMD"}], "energy_above_that_mixture_meV_per_atom": 85}, "structure": {"cell": {"a": 8.05, "c": 4.342}, "sites": [["Ba", "2c", "1/3", "2/3", 0], ["Au", "3g", 0.3727, 0, 0.5], ["Zn", "3f", 0.1815, 0, 0], ["Zn", "3g", 0.7199, 0, 0.5]], "relaxed_in": "r²SCAN", "before_relaxation": {"source": "a calculated one from the Alexandria database", "space_group": "P-62m", "cell": {"a": 8.188, "c": 4.362}, "sites": [["Ba", "2c", "1/3", "2/3", 0], ["Au", "3g", 0.3739, 0, 0.5], ["Zn", "3f", 0.1816, 0, 0], ["Zn", "3g", 0.7149, 0, 0.5]]}}, "notes_on_the_results": {"notes": ["No lower state came from starting with parallel spins."]}, "run_times": {"relaxation_and_ground_state": ["The learned potential PET-MAD, first guess at the structure, which DFT may not use (11 atoms): 9 s on 4 vCPUs (AMD EPYC).", "r²SCAN single point, 5 runs (11 atoms): from 13 s (200 k-points, light settings) to 25 s (200 k-points, spin-polarised, light settings) on 4 vCPUs (AMD EPYC), summing to 99 s.", "r²SCAN relaxation (11 atoms, 225 k-points, 5 steps): 12 s on 16 vCPUs (AMD EPYC).", "r²SCAN single point with band energies (11 atoms, 225 k-points, bands at 98 k-points): 17 s on 16 vCPUs (AMD EPYC).", "r²SCAN single point with density of states (11 atoms, 112 k-points, 896-point k-mesh for the density of states): 35 s on 4 vCPUs (AMD EPYC).", "r²SCAN+SOC single point with density of states (11 atoms, 112 k-points, 896-point k-mesh for the density of states): 29 s on 16 vCPUs (AMD EPYC).", "Together these used 25 vCPU-minutes."]}}